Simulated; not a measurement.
{"formula": "Rb2Tl2ZnF6", "space_group": "C2/m", "property": "relaxed structure and formation energy", "method": {"name": "r²SCAN", "program": "our DFT code", "known_error": "On oxides and halides in our tests, it missed measured formation enthalpies by 0.07 eV per atom and volumes by 1% on average. Its competing phases and elements may have used any of our builds. Put on one zero, their energies agreed within 0.13 meV per atom in nine of ten, but about one magnetic run in fifty ended in another state."}, "notes": ["A learned potential took the relaxation's first steps, and DFT finished it. No distortion of lower symmetry was looked for, except any that an order of spins or orbitals brings, so the crystal may be unstable against one.", "The values with spin–orbit coupling rest on a further run, with no atom moved. All the others leave it out. In our tests on six compounds, our DFT code and VASP differed by 0.01 eV per atom on average in the coupling's effect on the formation energy.", "The hull is built from a list of measured and predicted phases of these elements, in the same method. Most of those were relaxed by a learned potential and then loosely by DFT, which in a few left the potential's cell as it was.", "Without spin–orbit coupling, which lowers free atoms of Tl, Pb, Bi and Po, the cohesive energy is too high.", "A label such as F1 counts that element's sites, in the structure's order.", "The formation energy is relative to bcc Rb, hcp Tl, hcp Zn and F₂ molecules.", "Our list of phases has no other structure of this formula, so none was compared.", "Without spin–orbit coupling, the gap in r²SCAN of a halide of Tl or Pb is typically about 10% too narrow.", "With spin–orbit coupling a gap in r²SCAN is usually too narrow, so it needn't be nearer the real one than the gap without."], "values": {"formation_energy_eV_per_atom": -2.419, "energy_above_hull_meV_per_atom": 83, "cohesive_energy_eV_per_atom": 3.55, "band_gap_eV": 4.02, "gap_is_direct": false, "least_direct_gap_eV": 4.15, "density_g_per_cm3": 5.48, "volume_Å3_per_atom": 20.92, "magnetic_order": "none", "formation_energy_with_spin_orbit_eV_per_atom": -2.387, "band_gap_with_spin_orbit_eV": 3.86, "least_direct_gap_with_spin_orbit_eV": 3.99, "dimensions_of_bonding": 3, "is_polar": false, "nearest_neighbours_Å": {"Zn–F": 2.01, "Tl–F": 2.54, "Rb–F": 2.73}, "neighbours": {"Rb": "6 F (2 at 2.73, 2 at 2.79 and 2 at 2.91 Å)", "Tl": "4 F (2 at 2.54 and 2 at 2.63 Å) [TlF₄, all to one side, with angles of 69, 86, 98 and 162°]", "Zn": "6 F (4 at 2.01 and 2 at 2.17 Å) [ZnF₆ octahedron]", "F1": "1 Zn at 2.17 Å, 2 Tl at 2.54 Å and 2 Rb at 2.91 Å", "F2": "1 Zn at 2.01 Å, 1 Tl at 2.63 Å and 2 Rb at 2.73 and 2.79 Å"}, "shortest_distances_of_other_pairs_Å": {"Rb–Rb": 3.49, "Tl–Zn": 3.63, "Tl–Tl": 3.71, "Rb–Tl": 3.71, "Rb–Zn": 3.82}, "lowest_mixture_of_other_formulas": [{"formula": "Rb2ZnF4", "space_group": "I4/mmm", "share_of_atoms": 0.636, "formation_energy_eV_per_atom": -2.856, "structure_is_from": "the Materials Project"}, {"formula": "TlF", "space_group": "Pbcm", "share_of_atoms": 0.364, "formation_energy_eV_per_atom": -1.882, "structure_is_from": "the Materials Project"}], "energy_above_that_mixture_meV_per_atom": 83}, "structure": {"cell": {"a": 6.796, "b": 11.216, "c": 6.248, "beta": 104.93}, "sites": [["Rb", "4g", 0, 0.3444, 0], ["Tl", "4h", 0, 0.1654, 0.5], ["Zn", "2a", 0, 0, 0], ["F", "4i", 0.1758, 0, 0.756], ["F", "8j", 0.1752, 0.129, 0.1769]], "relaxed_in": "r²SCAN", "before_relaxation": {"source": "a calculated one from the Alexandria database", "space_group": "C2/m", "cell": {"a": 6.875, "b": 11.43, "c": 6.429, "beta": 104.39}, "sites": [["Rb", "4g", 0, 0.3432, 0], ["Tl", "4h", 0, 0.1615, 0.5], ["Zn", "2a", 0, 0, 0], ["F", "4i", 0.1818, 0, 0.7594], ["F", "8j", 0.1738, 0.1296, 0.1766]]}}, "notes_on_the_results": {"notes": ["Through its 4 F, Tl shares edges with 1 Tl and 2 Zn. Through its 6 F, Zn shares edges with 4 Tl. That count leaves out Rb.", "No moments survive from a start with parallel spins.", "The band gap is indirect, from the zone-boundary point k = (0, 1, 0.5) to a point near k = (0.25, 1, 0). The least direct gap lies at a point near k = (0.27, 1, 0.13). Here k is in the reciprocal axes of the conventional cell."]}, "run_times": {"relaxation_and_ground_state": ["The learned potential PET-MAD, first guess at the structure, which DFT may not use (11 atoms): 12 s on 4 vCPUs (AMD EPYC).", "Our DFT code, r²SCAN single point, 3 runs (11 atoms): from 11 s (24 k-points) to 19 s (180 k-points) on 4 vCPUs (Intel Xeon), summing to 47 s.", "Our DFT code, r²SCAN relaxation (11 atoms, 40 k-points, 4 steps): 18 s on 4 vCPUs (Intel Xeon).", "Our DFT code, r²SCAN single point with band energies, 3 runs (11 atoms, 40 k-points): from 13 s (bands at 20 k-points) to 24 s (bands at 44 k-points) on 4 vCPUs (Intel Xeon), summing to 58 s.", "Our DFT code, r²SCAN+SOC single point with band energies, 2 runs (11 atoms, 24 k-points): 13 s (bands at 14 k-points) and 18 s (with a search for the band edges over many further k-points) on 16 vCPUs (Intel Xeon).", "Together these used 17 vCPU-minutes."]}}